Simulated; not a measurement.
{"formula": "SrGa12O19", "space_group": "P6_3/mmc", "property": "vacancy", "of": {"defect": "Sr vacancy", "charge": 0}, "method": {"name": "r²SCAN supercell, relaxed in a fixed cell", "program": "dft", "known_error": "In 25 pure metals the vacancy's energy was 0.3 eV from the measured one on average and up to 1.1 eV off, and five vacancies other than O's in compounds with a gap were 0.2 to 1.1 eV too low; no alloy or metallic compound was checked, and of magnetic compounds only two oxides, whose O vacancies were 0.3 and 0.9 eV too high."}, "notes": ["It is in a supercell of 192 atoms that repeats every 10.0 Å.", "In the compound the chemical potential of Sr is at most its element's, and wherever it is lower, the vacancy costs less by as much.", "Only the neutral defect was calculated, though in a crystal with a gap a charged one may cost less.", "The remaining notes are on the crystal's structure and ground state.", "The gap in r²SCAN is typically 20 to 30% too narrow, by our tests."], "caution": "Some of these results are doubtful; see the notes after them.", "structure": {"cell": {"a": 5.799, "c": 22.778}, "sites": [["Sr", "2c", "1/3", "2/3", 0.25], ["Ga", "2a", 0, 0, 0], ["Ga", "2b", 0, 0, 0.25], ["Ga", "4f", "1/3", "2/3", 0.5273], ["Ga", "4f", "1/3", "2/3", 0.69], ["Ga", "12k", 0.1681, 0.3362, 0.1095], ["O", "4e", 0, 0, 0.1501], ["O", "4f", "1/3", "2/3", 0.0553], ["O", "6h", 0.8177, 0.6354, 0.25], ["O", "12k", 0.1554, 0.3108, 0.5526], ["O", "12k", 0.4955, 0.991, 0.1502]], "relaxed_in": "r²SCAN", "starting_structure": "a calculated one from the Materials Cloud three-dimensional crystals database, as copied in the data set Massive Atomic Diversity"}, "values": {"formation_energy_with_its_atom_put_in_its_element_eV": 10.52, "the_same_with_no_atom_moved_eV": 11.59, "element_as": "fcc Sr (space group Fm-3m, ferromagnetic in r²SCAN, unlike the real metal; the moments lower that metal by about 8 meV per Sr atom)", "change_of_net_moment_muB": null}, "ground_state": {"method": "r²SCAN", "program": "dft", "energy_above_hull_meV_per_atom": 0, "magnetic_order": "none"}, "notes_on_the_results": {"notes": ["Relaxing moves the nearest atoms: 12 O by 0.11 Å outwards on average; 3 Ga by 0.10 Å inwards.", "It has no moment. A state with 1.9 μB lies 0.09 eV lower in this cell. It was set aside, since it lies higher once each has its estimated correction for band filling. That estimate is rough for such a vacancy, so its moment is unsure. The crystal's gap in r²SCAN is 2.90 eV, and the vacancy leaves 2.0 holes in the valence band or near it. Electrons or holes crowd the band of so small a cell, and an estimate of that, 0.30 eV, has been taken off the energy. Even so, the vacancy's energy can lie 0.5 eV from a lone one's.", "Many real oxides, nitrides and halides trap a hole on one or two anions beside a cation's vacancy, and a functional without exact exchange tends to spread it. So such a vacancy's empty levels may lie much deeper in the gap, and nothing here shows that it is a shallow acceptor.", "A learned potential (PET-OMat) gave DFT its first guess, and found no other low minimum by pushing the atoms around this vacancy. Four further starting structures for DFT had a new bond between two of the vacancy's anions. Those gave no clearly lower form. Also relaxed: the same site from a starting structure with bonded anions, 0.56 eV higher (its largest move is O's 0.90 Å and its shortest new contact is O–O at 1.52 Å); the same site from a starting structure with bonded anions, 1.19 eV higher (its largest move is O's 0.73 Å and its shortest new contact is O–O at 1.55 Å); the same site from a starting structure with bonded anions, 2.29 eV higher (its largest move is O's 0.94 Å, its shortest new contact is O–O at 1.60 Å and its highest filled level lies about 0.9 eV above the valence band)."]}, "run_times": {"this_property": ["Choice of a supercell: 1 s on 16 vCPUs (AMD EPYC).", "The learned potential PET-OMat, relaxations of a supercell with a vacancy (191 atoms, 1 defect position): 2.5 min on 16 vCPUs (AMD EPYC).", "r²SCAN relaxation in a fixed cell, 8 runs (4 k-points): from 71 s (191 atoms, 7 steps) to 3.7 min (191 atoms, 13 steps) on 16 vCPUs (AMD EPYC), summing to 20 min.", "r²SCAN single point, 13 runs: from 21 s (64 atoms, 54 k-points) to 4.0 min (191 atoms, 4 k-points, spin-polarised) on 16 vCPUs (AMD EPYC), summing to 25 min.", "r²SCAN single point (64 atoms, 12 k-points): 23 s on 4 vCPUs (AMD EPYC).", "Together these used 13 vCPU-hours.", "Its runs, timed or not, include those on the perfect crystal, but not any shared ones behind its element's energy."]}}